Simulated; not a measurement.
{"formula": "Ir2MoGa", "space_group": "P4/mmm", "property": "plasma frequency and Fermi velocity", "method": {"name": "r²SCAN", "program": "The DFT code and BoltzTraP2 26.3.1", "known_error": "In our tests on 28 metals, its plasma frequencies missed the measured ones by 13% in the median and were mostly too high, most of all in the magnets Fe and FeSn, at 1.7 and 2.6 times the measured."}, "notes": ["BoltzTraP2 interpolated the bands from 315 irreducible k-points. The sums over the Fermi surface are at 300 K, without spin–orbit coupling. The plasma frequency is Drude's, unscreened. All electrons are taken to have one mean free path λ, which isn't calculated. Correlations that make electrons heavier are left out."], "values": {"plasma_frequency_eV": 5.97, "rms_fermi_velocity_1e5_m_per_s": 7.52, "resistivity_times_mean_free_path_1e-16_ohm_m2": 11.7, "lowest_plasma_frequency_eV": 5.88, "highest_plasma_frequency_eV": 6.14, "resistivity_times_mean_free_path_along_best_axis_1e-16_ohm_m2": 11.6, "resistivity_times_mean_free_path_along_worst_axis_1e-16_ohm_m2": 12.0}, "structure": {"cell": {"a": 2.832, "c": 7.121}, "sites": [["Ir", "2g", 0, 0, 0.2616], ["Mo", "1c", 0.5, 0.5, 0], ["Ga", "1d", 0.5, 0.5, 0.5]], "relaxed_in": "r²SCAN", "starting_structure": "a calculated one from the Alexandria database"}, "ground_state": {"method": "r²SCAN", "program": "dft", "energy_above_hull_meV_per_atom": 5, "magnetic_order": "none"}, "notes_on_the_results": {"notes": ["The plasma frequency is 5.88 eV in the ab plane and 6.14 along c, with a root mean square of 5.97. On their own k-mesh, these sums have 0.34 states per eV and atom at the Fermi level.", "The resistivity times λ is 11.6 × 10⁻¹⁶ Ω m² in the ab plane and 12.0 along c, with a harmonic mean of 11.7."]}, "run_times": {"this_property": ["r²SCAN single point with band energies, 3 runs (4 atoms, 768 k-points): from 9 s (bands at 135 k-points) to 11 s (bands at 320 k-points) on 4 vCPUs (AMD EPYC), summing to 30 s.", "BoltzTraP2, band interpolation and Boltzmann transport, 2 runs (4 atoms, 7 bands): 14 s (135 irreducible k-points) and 15 s (315 irreducible k-points) on 4 vCPUs (AMD EPYC).", "Together these used 3.9 vCPU-minutes."]}}